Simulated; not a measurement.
{"formula": "Ni4PdAu", "space_group": "F-43m", "property": "relaxed structure and formation energy", "method": {"name": "r²SCAN", "program": "dft", "known_error": "On magnetic metals in our tests, it missed measured formation enthalpies by 0.08 eV per atom and volumes by 2% on average. Its competing phases and elements may have used any of our builds. Put on one zero, their energies agreed within 0.13 meV per atom in nine of ten, but about one magnetic run in fifty ended in another state."}, "notes": ["A learned potential took the relaxation's first steps, and DFT finished it. No distortion of lower symmetry was looked for, except any that an order of spins or orbitals brings, so the crystal may be unstable against one.", "The values with spin–orbit coupling rest on a further run, with no atom moved and the spins started along c. All the others leave it out.", "The hull is built from a list of measured and predicted phases of these elements, in the same method. Most of those were relaxed by a learned potential and then loosely by DFT, which in a few left the potential's cell as it was.", "In our tests the cohesive energies of 22 transition metals missed by 0.4 eV per atom on average, and a compound carries its elements' errors in proportion.", "The states at the Fermi level are averaged over about 0.1 eV.", "The formation energy is relative to ferromagnetic fcc Ni, fcc Pd (ferromagnetic in r²SCAN, unlike the real metal; the moments lower that metal by about 10 meV per Pd atom) and fcc Au.", "Our list of phases has no other structure of this formula, so none was compared.", "r²SCAN can give a metal moments that are too large, or that the real one lacks, and can choose the wrong order."], "structure": {"cell": {"a": 6.675}, "sites": [["Ni", "16e", 0.6253, 0.6253, 0.6253], ["Pd", "4a", 0, 0, 0], ["Au", "4c", 0.25, 0.25, 0.25]], "relaxed_in": "r²SCAN", "before_relaxation": {"source": "a calculated one from the Alexandria database", "space_group": "F-43m", "cell": {"a": 6.738}, "sites": [["Ni", "16e", 0.6252, 0.6252, 0.6252], ["Pd", "4a", 0, 0, 0], ["Au", "4c", 0.25, 0.25, 0.25]]}}, "values": {"formation_energy_eV_per_atom": 0.089, "energy_above_hull_meV_per_atom": 126, "cohesive_energy_eV_per_atom": 4.27, "band_gap_eV": 0.0, "states_at_fermi_level_per_eV_per_atom": 0.89, "unenhanced_sommerfeld_coefficient_mJ_per_K2_per_mol_of_atoms": 2.09, "density_g_per_cm3": 12.02, "volume_Å3_per_atom": 12.39, "magnetic_order": "ferromagnetic", "kind_of_order_is_decided_in_this_method": true, "net_moment_μB_per_formula_unit": 2.52, "formation_energy_with_spin_orbit_eV_per_atom": 0.081, "band_gap_with_spin_orbit_eV": 0.0, "states_at_fermi_level_with_spin_orbit_per_eV_per_atom": 0.89, "dimensions_of_bonding": 3, "is_polar": false, "nearest_neighbours_Å": {"Ni–Ni": 2.36, "Ni–Au": 2.77, "Ni–Pd": 2.77}, "neighbours": {"Ni": "6 Ni at 2.36 Å, 3 Pd at 2.77 Å and 3 Au at 2.77 Å [icosahedron]", "Pd": "12 Ni at 2.77 Å and 4 Au at 2.89 Å", "Au": "12 Ni at 2.77 Å and 4 Pd at 2.89 Å"}, "lowest_mixture_of_other_formulas": [{"formula": "Ni", "share_of_atoms": 0.667}, {"formula": "PdAu", "space_group": "I4_1/amd", "share_of_atoms": 0.333, "formation_energy_eV_per_atom": -0.111, "structure_is_from": "our own calculations"}], "energy_above_that_mixture_meV_per_atom": 126}, "run_times": {"relaxation_and_ground_state": ["The learned potential PET-OMat, first guess at the structure, which DFT may not use (6 atoms): 7 s on 4 vCPUs (Intel Xeon).", "r²SCAN single point, 11 runs: from 5 s (6 atoms, 432 k-points, light settings) to 57 s (12 atoms, 256 k-points, spin-polarised, light settings) on 4 vCPUs (Intel Xeon), summing to 5.4 min.", "r²SCAN single point, 3 runs (12 atoms, 864 k-points, spin-polarised): 18 to 42 s each on 16 vCPUs, summing to 90 s.", "r²SCAN relaxation (6 atoms, 8×8×8 k-mesh, spin-polarised, 5 steps): 19 s on 4 vCPUs (Intel Xeon).", "r²SCAN relaxation, 3 runs (12 atoms, 256 k-points, spin-polarised): from 21 s (5 steps) to 42 s (6 steps) on 16 vCPUs (Intel Xeon), summing to 89 s.", "r²SCAN single point (6 atoms, 432 k-points, spin-polarised, light settings): 1.7 min on 4 vCPUs (Intel Xeon).", "r²SCAN single point with band energies (6 atoms, 12×12×12 k-mesh, bands at 108 k-points, spin-polarised): 35 s on 4 vCPUs (Intel Xeon).", "r²SCAN single point with density of states (6 atoms, 6×6×6 k-mesh, 12×12×12 k-mesh for the density of states, spin-polarised): 15 s on 4 vCPUs (Intel Xeon).", "r²SCAN+SOC single point with density of states (6 atoms, 6×6×6 k-mesh, 12×12×12 k-mesh for the density of states): 24 s on 16 vCPUs (Intel Xeon).", "Together these used 88 vCPU-minutes."]}}